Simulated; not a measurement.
{"material": "amorphous As₂₉Te₇₁", "family": "infrared chalcogenide glasses", "design": {"base": "Te", "second": "As", "second_percent": 29, "third": null, "third_percent": 0, "fourth": null, "fourth_percent": 0}, "nominal_atomic_percent": {"As": 29.0, "Te": 71.0}, "method": "One cell of this glass, which learned potentials quenched from the melt and DFT then relaxed. One cell's values scatter about the glass's. The melts were cooled under a load, which was chosen to bring six trial glasses near their measured densities. So fast a quench leaves more disorder than a real glass has, and the composition may really crystallise or unmix. VASP then calculated the cells in r²SCAN+rVV10 at one k-point, without spin. A cell counts as relaxed if no force is over 0.15 eV/Å. A learned potential proposes how the ions follow a strain or a field, and directions in which it slides are pinned. That can leave one cell's modulus a fifth too high. The moduli are Voigt's averages, an upper bound. Neighbours are counted within 0.4 Å of the sum of their covalent radii but not across four-membered rings, and their means are over the atoms. The mean bond length averages each kind of bond's median. The formation energy is from the elements' crystals and molecules, whose runs had their own cutoff and k-meshes, with no correction. The electrons' responses are plain r²SCAN's. The spectrum is of independent electrons on a finer mesh, with the empty bands raised by HSE06's shift. Tauc's line is fitted where α is 100,000 to 400,000 per cm. The index is at 1550 nm, from that spectrum alone. The index leaves out the defects' absorption, below the Tauc gap or under 0.25 eV in r²SCAN. A nearly gapless cell's index can be a fifth from the others'.", "check_against_measurements": {"summary": "Against measurements on chalcogenide films and glasses, this method's mean error, and its root-mean-square error in a change, were: density 3% low and 4% (32 cases, and 1 with no value); Young's modulus 14% low and 20% (32 cases); index 7% high and 11% (18 cases); dielectric constant κ 4% high and 24% (8 cases, and 2 with no value); Tauc gap 22% low and 29% (27 cases). Over amorphous materials of all sorts, they were 1% high and 2% for 50 bond lengths, and 1% high and 13% for 53 coordination numbers. Between like materials the Tauc gap did no better than predicting no change. There were too few cases to judge dielectric constant κ. No formation energy or thermal conductivity was compared.", "properties": {"density": {"bar": "met", "least_change_taken_as_resolved": "10%"}, "Young's modulus": {"bar": "missed, with an error in a change of 20%, against a bar of 13% and 44% for predicting no change", "least_change_taken_as_resolved": "22%"}, "refractive index": {"bar": "missed, with an error in a change of 11%, against a bar of 3.5% and 22% for predicting no change", "least_change_taken_as_resolved": "13%"}, "mean bond length": {"bar": "missed, with an error in a change of 2.7% among films, against a bar of 2% and 22% for predicting no change", "least_change_taken_as_resolved": "4%"}, "mean coordination number": {"bar": "missed, with an error in a change of 13% (15% among films), against a bar of 10% and 69% for predicting no change", "least_change_taken_as_resolved": "17%"}}, "failed": {"Tauc gap, between like materials": "an error in a change of 29%, against a bar of 9% and 24% for predicting no change"}}, "atoms_in_the_cell": {"As": 28, "Te": 69}, "density_g_per_cm3": 5.435, "youngs_modulus_gpa": 16.728, "mean_coordination": 2.371, "mean_bond_length_angstrom": 2.695, "formation_energy_ev_per_atom": 0.117, "bulk_modulus_gpa": 15.782, "shear_modulus_gpa": 6.32, "failures": [], "structure_from_the_learned_potential": {"cubic_cell_side_angstrom": 14.661, "positions_angstrom": {"As": [[13.932, 10.626, 3.47], [11.738, 8.627, 0.932], [2.547, 9.024, 2.163], [2.208, 12.164, 10.022], [11.52, 5.599, 6.409], [6.878, 13.347, 3.654], [6.168, 2.276, 2.318], [2.812, 3.762, 4.159], [13.179, 0.4, 7.464], [8.095, 4.182, 7.327], [6.653, 4.115, 3.9], [13.19, 11.698, 9.484], [2.816, 3.056, 8.3], [8.595, 3.148, 5.114], [7.424, 9.223, 11.423], [13.09, 0.584, 13.093], [7.455, 7.227, 4.874], [9.256, 6.356, 7.166], [7.234, 0.679, 7.153], [9.3, 0.361, 8.556], [1.684, 0.842, 8.455], [0.283, 9.666, 1.382], [0.206, 12.839, 2.857], [7.633, 2.454, 13.778], [5.715, 0.24, 9.055], [6.504, 10.249, 13.495], [11.752, 8.082, 9.823], [2.174, 9.071, 4.612]], "Te": [[12.847, 3.541, 10.845], [12.421, 14.248, 9.834], [8.658, 4.032, 0.933], [10.704, 13.234, 4.502], [9.958, 5.761, 13.759], [3.724, 14.141, 7.436], [14.649, 1.032, 0.518], [3.573, 9.346, 10.089], [5.423, 3.819, 13.472], [10.746, 9.513, 13.318], [13.776, 2.73, 4.081], [5.111, 2.762, 9.55], [2.795, 6.958, 7.616], [1.531, 1.477, 4.71], [3.654, 6.923, 4.903], [12.32, 4.035, 14.02], [7.247, 7.308, 14.063], [1.605, 14.652, 10.932], [2.98, 6.33, 14.422], [10.983, 1.629, 14.336], [1.488, 8.165, 12.951], [0.759, 3.302, 11.973], [0.616, 12.026, 7.941], [3.482, 10.171, 12.781], [9.555, 13.305, 13.235], [6.162, 10.212, 2.736], [6.079, 10.72, 9.629], [9.941, 10.287, 7.589], [8.847, 0.131, 2.723], [5.81, 7.445, 2.668], [0.823, 12.093, 0.374], [7.23, 12.897, 6.263], [6.53, 8.805, 6.775], [3.254, 0.138, 14.65], [2.266, 12.791, 4.692], [13.656, 6.437, 9.059], [4.887, 3.576, 5.761], [10.161, 2.964, 8.404], [9.22, 9.076, 4.209], [0.233, 11.215, 11.531], [12.114, 11.621, 6.542], [13.805, 2.909, 8.153], [10.508, 4.689, 4.132], [8.799, 3.366, 11.558], [9.558, 6.613, 9.768], [3.93, 3.575, 1.774], [12.296, 12.715, 13.26], [10.87, 0.912, 6.132], [11.639, 10.923, 2.21], [14.523, 5.117, 5.306], [14.23, 6.698, 2.975], [0.68, 5.239, 0.874], [12.811, 14.595, 2.377], [12.043, 8.089, 5.603], [5.864, 12.632, 12.302], [3.788, 11.221, 1.498], [5.591, 6.688, 8.246], [3.931, 1.678, 12.372], [5.864, 13.855, 0.171], [8.021, 0.754, 11.004], [2.139, 4.828, 10.154], [9.554, 7.529, 1.87], [12.531, 7.534, 12.264], [8.999, 11.93, 9.621], [8.634, 11.272, 0.279], [5.902, 7.081, 11.662], [3.778, 10.739, 5.795], [14.45, 8.298, 7.172], [4.898, 0.399, 3.624]]}}, "structure_relaxed_by_dft": {"cubic_cell_side_angstrom": 14.935, "positions_angstrom": {"As": [[14.027, 10.67, 3.569], [11.846, 8.805, 0.89], [2.451, 9.06, 2.263], [2.075, 12.399, 10.212], [11.815, 5.517, 6.492], [7.134, 13.698, 3.767], [6.411, 2.48, 2.372], [2.9, 3.89, 4.088], [13.378, 0.294, 7.575], [8.328, 4.293, 7.493], [6.884, 4.288, 4.01], [13.343, 11.896, 9.745], [2.99, 3.034, 8.142], [8.745, 3.191, 5.289], [7.641, 9.562, 11.706], [13.364, 0.374, 13.353], [7.632, 7.425, 4.961], [9.551, 6.402, 7.141], [7.403, 0.791, 7.232], [9.527, 0.464, 8.536], [1.534, 1.004, 8.425], [0.159, 9.696, 1.504], [0.201, 12.843, 3.003], [7.538, 2.684, 13.97], [6.038, 0.437, 9.285], [6.653, 10.532, 13.807], [11.911, 8.324, 9.954], [2.05, 9.204, 4.728]], "Te": [[13.268, 3.455, 11.325], [12.609, 14.474, 9.972], [8.965, 3.917, 0.841], [10.931, 13.413, 4.664], [10.096, 5.802, 14.012], [3.792, 14.121, 7.925], [0.069, 0.594, 0.513], [3.527, 10.147, 10.297], [5.52, 4.357, 13.715], [10.759, 9.728, 13.604], [14.113, 2.588, 4.284], [5.177, 2.899, 9.582], [2.862, 7.011, 7.884], [1.769, 1.489, 4.019], [3.736, 7.2, 5.049], [12.678, 3.865, 14.164], [7.551, 7.344, 14.372], [1.665, 0.425, 10.99], [2.663, 6.422, 14.443], [11.259, 1.458, 14.501], [1.275, 8.555, 13.248], [1.02, 2.963, 12.084], [0.471, 12.069, 8.156], [3.4, 10.397, 13.089], [9.68, 13.542, 13.539], [6.245, 10.442, 2.719], [6.576, 11.177, 9.859], [10.122, 10.404, 7.639], [9.129, 0.23, 2.941], [5.728, 7.724, 2.857], [0.639, 12.16, 0.514], [7.421, 13.267, 6.358], [6.753, 8.924, 6.974], [3.442, 0.403, 14.845], [2.755, 13.454, 5.404], [13.895, 6.693, 9.302], [4.97, 3.807, 5.756], [10.363, 3.024, 8.643], [9.235, 9.363, 4.117], [0.075, 11.673, 11.856], [12.315, 11.766, 6.696], [14.154, 2.73, 8.315], [10.711, 4.636, 4.266], [8.837, 3.313, 11.735], [9.813, 6.726, 9.766], [4.239, 3.91, 1.838], [12.393, 12.835, 13.346], [11.07, 0.867, 6.22], [11.768, 11.06, 2.238], [14.903, 4.941, 5.503], [14.592, 6.65, 3.214], [0.511, 5.341, 0.914], [13.234, 14.628, 2.505], [12.268, 8.002, 5.696], [5.899, 12.83, 12.715], [3.667, 11.311, 1.664], [5.649, 6.994, 8.56], [4.185, 2.062, 12.739], [5.826, 14.001, 0.339], [8.095, 0.693, 11.132], [2.141, 4.925, 9.779], [9.776, 7.586, 1.973], [12.424, 7.7, 12.463], [9.28, 12.117, 9.711], [8.663, 11.612, 0.379], [6.212, 7.326, 11.933], [3.786, 10.882, 5.799], [14.672, 8.236, 7.139], [5.168, 0.536, 3.691]]}}, "run_times": ["melt and quench on a learned NEP in LAMMPS, and an anneal on PET-MAD-S 1.6, 6 runs (97 to 103 atoms): 761 to 1,151 s each on 4 vCPUs (AMD EPYC, Intel Xeon).", "r²SCAN+rVV10 relaxation in VASP, 6 runs (97 to 103 atoms): 1,340 to 4,421 s each on 16 vCPUs (AMD EPYC).", "a step, with no result, 4 runs: 81 to 141 s each on 16 vCPUs (AMD EPYC, Intel Xeon).", "r²SCAN+rVV10 elastic constants in VASP, 5 runs (97 to 103 atoms): 951 to 1,852 s each on 16 vCPUs (AMD EPYC, Intel Xeon).", "HSE06 levels in VASP, 4 runs (97 to 103 atoms): 187 to 306 s each on 16 vCPUs (AMD EPYC, Intel Xeon).", "r²SCAN optical spectrum in VASP, 4 runs (97 to 103 atoms): 492 to 1,099 s each on 16 vCPUs (AMD EPYC, Intel Xeon).", "r²SCAN+rVV10 elastic constants in VASP, with no result: 586 s on 16 vCPUs (AMD EPYC)."]}